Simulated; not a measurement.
{"formula": "Pt2B", "space_group": "P6_3/mmc", "property": "phonon-limited electrical resistivity", "method": {"name": "An attempt at harmonic phonons and their coupling to the electrons by linear response in PBEsol, with spin–orbit coupling", "program": "dft", "known_error": "In our tests on 16 heavy metals it gave 0.6 to 1.3 times the measured resistivities, and typically 0.85 times."}, "notes": ["The second relaxation has no spin–orbit coupling.", "It's in PBEsol since the DFT code's linear response in r²SCAN doesn't take spin–orbit coupling.", "The remaining notes are on the crystal's structure and ground state.", "A real form can lie above another if it is made at high pressure or temperature. DFT can also misrank two forms, as r²SCAN puts rutile above anatase, and hcp Co above bcc."], "caution": "The crystal's structure or ground state is in some doubt; see the notes after the results.", "values": {"resistivity_300K_microohm_cm": null}, "structure": {"cell": {"a": 2.928, "c": 10.333}, "sites": [["Pt", "4f", "1/3", "2/3", 0.6162], ["B", "2c", "1/3", "2/3", 0.25]], "relaxed_in": "r²SCAN", "starting_structure": "a calculated one from the Materials Project"}, "ground_state": {"method": "r²SCAN", "program": "dft", "energy_above_hull_meV_per_atom": 91, "magnetic_order": "none"}, "notes_on_the_results": {"notes": ["No value is given. Its phonons are real at the calculated wavevectors but come out imaginary between them, as they do in a crystal that is nearly unstable, or on a mesh that is too coarse. One such is 1.0i meV, at q = (0.06, 0.06, 0.17) in the reciprocal axes of the cell that is given, which may be a real instability or the interpolation's fault. There were 3 runs, in which the phonons' mesh, the k-points and the Fermi surface's mesh stood for supercells of the following widths. At 12, 35 and 81 Å, some phonons came out imaginary between the calculated wavevectors. At 14, 29 and 116 Å, the same happened. At 17, 35 and 104 Å, the same happened. No larger mesh was tried, by our limits on a calculation's memory and time. For the linear response, the crystal was first relaxed again in PBEsol, where its volume is 1.9% smaller.", "The remaining notes are on the crystal's structure and ground state.", "The crystal lies 91 meV per atom above another structure of this formula, one built by analogy with a form of Pd₂B, in space group Pnnm."]}, "run_times": {"this_property": ["PBEsol single point, 2 runs (6 atoms): 4 s (192 k-points) and 8 s (1,445 k-points) on 4 vCPUs (AMD EPYC).", "PBEsol relaxation (6 atoms, 676 k-points, 6 steps): 8 s on 4 vCPUs (AMD EPYC).", "PBEsol+SOC DFPT electron–phonon coupling with its ground state, Boltzmann resistivity and Eliashberg equations, stopped early after an imaginary phonon, 3 runs (6 atoms): from 47 min (400 k-points, 50-point q-mesh) to 9.1 h (576 k-points, 72-point q-mesh) on 60 vCPUs (Intel Xeon), summing to 11 h.", "Together these used 686 vCPU-hours."]}}